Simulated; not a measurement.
{"formula": "TlCu5V3O13", "space_group": "P-1", "property": "magnetic ground state among collinear orders", "method": {"name": "r²SCAN+U (U = 3 eV on Cu and 1 eV on V)", "program": "dft", "known_error": "It can choose the wrong order, or give one to a crystal that really has none, and on three antiferromagnets of divalent Cu in our tests, r²SCAN with a U made the strongest coupling 1.3 to 1.9 times the measured one. Its competing phases and elements may have used any of our builds. Put on one zero, their energies agreed within 0.13 meV per atom in nine of ten, but about one magnetic run in fifty ended in another state."}, "notes": ["The moments are spins alone, and a site's is that within a sphere whose radius is about 0.4 of its atom's shortest bond.", "A label such as Cu1 counts that element's sites, in the structure's order.", "The values with spin–orbit coupling rest on a further run, with no atom moved and the spins started along c. All the others leave it out.", "In our tests on ten oxides and oxychlorides of divalent Cu, the gap in r²SCAN with a U missed measured ones by 0.4 eV on average, and was from 1.0 too narrow to 0.4 too wide.", "Where Cu is beyond divalent, the gap and the moments can be false: r²SCAN with a U gave both to LaCuO₃, whose films are paramagnetic metals (Wang et al., arXiv:2504.07369, 2025)."], "caution": "Some of these results are doubtful; see the notes after them.", "values": {"magnetic_order": "antiferromagnetic", "kind_of_order_is_decided_in_this_method": false, "net_moment_μB_per_formula_unit": 0.0, "site_moments_μB": {"Cu1": [0.7, -0.7], "Cu2": [0.7, -0.7], "Cu3": [0.72, -0.72], "Cu4": [0.68, -0.68], "Cu5": [0.71, -0.71], "O1": [0.06, -0.06], "O2": [0.05, -0.05], "O3": [0.07, -0.07], "O4": [0.2, -0.2], "O6": [0.03, -0.03], "O8": [0.04, -0.04], "O9": [0.06, -0.06], "O12": [0.06, -0.06], "O13": [0.05, -0.05]}, "with_spin_orbit": {"sizes_of_spin_moments_μB": {"Cu": 0.7, "O": {"from": 0.0, "to": 0.2}}}, "without_it_on_the_same_k_points": {"sizes_of_spin_moments_μB": {"Cu": 0.7, "O": {"from": 0.0, "to": 0.2}}}, "list_of_orders": [{"order": "spins opposed in none of the Cu2–Cu4 pairs at 2.89 Å, all of the Cu1–Cu2 pairs at 2.94 Å, all of the Cu1–Cu4 pairs at 3.52 Å and none of the Cu1–Cu3 pairs at 4.88 Å", "energy_meV_per_magnetic_atom": -6.6}, {"order": "the ground state's order (spins opposed in all of the Cu2–Cu4 pairs at 2.89 Å, none of the Cu1–Cu2 pairs at 2.94 Å, all of the Cu1–Cu4 pairs at 3.52 Å and none of the Cu1–Cu3 pairs at 4.88 Å)", "energy_meV_per_magnetic_atom": -6.5}, {"order": "spins opposed in none of the Cu2–Cu4 pairs at 2.89 Å, all of the Cu1–Cu2 pairs at 2.94 Å, all of the Cu1–Cu4 pairs at 3.52 Å and all of the Cu1–Cu3 pairs at 4.88 Å", "energy_meV_per_magnetic_atom": -6.5}, {"order": "parallel spins", "energy_meV_per_magnetic_atom": 0}]}, "structure": {"cell": {"a": 6.095, "b": 8.252, "c": 10.757, "alpha": 97.68, "beta": 92.21, "gamma": 90.33}, "sites": [["Tl", "2i", 0.2483, 0.019, 0.4053], ["Cu", "2i", 0.0006, 0.6033, 0.7723], ["Cu", "2i", 0.2345, 0.1109, 0.1086], ["Cu", "2i", 0.2564, 0.3087, 0.6474], ["Cu", "2i", 0.268, 0.3562, 0.9398], ["Cu", "2i", 0.4936, 0.3945, 0.2324], ["V", "2i", 0.242, 0.62, 0.4936], ["V", "2i", 0.256, 0.6831, 0.1185], ["V", "2i", 0.2565, 0.9742, 0.7901], ["O", "2i", 0.0086, 0.7248, 0.4667], ["O", "2i", 0.0192, 0.6274, 0.1864], ["O", "2i", 0.0285, 0.8468, 0.7811], ["O", "2i", 0.241, 0.3441, 0.1187], ["O", "2i", 0.2416, 0.8826, 0.1129], ["O", "2i", 0.2465, 0.549, 0.6558], ["O", "2i", 0.2559, 0.4602, 0.3817], ["O", "2i", 0.2515, 0.0794, 0.6658], ["O", "2i", 0.2669, 0.5912, 0.9658], ["O", "2i", 0.2673, 0.1166, 0.9238], ["O", "2i", 0.4567, 0.7418, 0.4792], ["O", "2i", 0.4781, 0.847, 0.7804], ["O", "2i", 0.4937, 0.365, 0.8002]], "relaxed_in": "r²SCAN+U (U = 3 eV on Cu and 1 eV on V)", "starting_structure": "a measured one from the Crystallography Open Database"}, "ground_state": {"method": "r²SCAN+U", "program": "dft", "energy_above_hull_meV_per_atom": 3}, "notes_on_the_results": {"notes": ["By their coarse meshes of k-points, the list's energies can be several meV off.", "The magnetic order is undecided, since the lowest states are too close to rank with confidence. One of them has a net moment of 1.0 μB per formula unit, and the values are for another. Spins are opposed in all of the Cu2–Cu4 pairs at 2.91 Å and in none of the Cu1–Cu2 pairs at 2.94 Å.", "This is the lowest state found from 59 collinear starts. The list's distances and energies, per Cu, are from rougher runs with fewer k-points, on the structure relaxed from parallel spins. With the two compared states relaxed and with the full k-points, this state lies 7.0 meV per Cu below parallel spins. The order that is lowest in the list has no final run to set against this one, so the pattern of the opposed spins is in doubt. The gap depends on the order: in r²SCAN+U and on the same k-points, another state, with a net moment of 1.0 μB per formula unit, has a gap that is 0.09 eV narrower. The list leaves out further states, from −6.3 up.", "The electrons with a U may settle in several states, and this is the lowest that a search found in this cell."]}}